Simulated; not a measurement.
{"formula": "Yb2CuOsO6", "space_group": "C2/m", "property": "electric field gradients and quadrupole couplings", "method": {"name": "r²SCAN+U (U = 3 eV on Cu)", "program": "dft", "known_error": "These runs use the DFT code's usual PAW data, as the ground state did."}, "notes": ["The gradients are for atoms at rest. Vzz is the tensor's principal value of largest size. A coupling is the size of eQVzz/h, for the isotope's tabulated quadrupole moment Q (Stone, IAEA, INDC(NDS)-0833, 2021). A site's number counts its element's sites in the structure's order.", "Spin–orbit coupling is left out, which can move the gradients at and beside Yb and Os. In our tests it moved some heavy elements' by next to nothing, and Bi's in Bi₂Se₃ by over half.", "We haven't compared a gradient at Os with measurement, so the known error doesn't cover it.", "The gradients are those of the magnetic state, whose order, uneven filling of the orbitals or slight distortion can give a site a gradient or an asymmetry that the structure's symmetry forbids. Where it makes a site's atoms differ, the largest is given. An NQR line leaves out the hyperfine field of that order, which would split it.", "The gradient at Os depends on how its open d shell is filled, which spin–orbit coupling, left out here, can change. In our tests on four salts of Fe with nearly degenerate d orbitals, the splittings were mostly 1.6 to 3 times too large.", "The remaining notes are on the crystal's structure and ground state.", "r²SCAN binds trivalent Yb too weakly, by about 0.6 eV for each Yb atom beyond its usual error, and divalent YbCl₂ by 0.4, in our tests against measurement. It also puts Yb's filled 4f levels too high, which narrows the gap of a compound of divalent Yb or closes it.", "The magnetic orders were compared without spin–orbit coupling, which is strong on Os, and can change which is lowest.", "r²SCAN+U can choose the wrong magnetic order, or give one to a crystal that really has none."], "caution": "Some of these results are doubtful; see the notes after them.", "values": {"sites": {"Yb": {"Vzz_1e21_V_per_m2": null}, "Cu": {"Vzz_1e21_V_per_m2": -9.91, "asymmetry": 0.13, "isotope": "63Cu", "quadrupole_coupling_size_MHz": 52.7, "highest_NQR_line_MHz": 26.4}, "Os": {"Vzz_1e21_V_per_m2": -13.1, "asymmetry": 0.44, "Vzz_axis": "at 13° to its shortest bond (to O)", "isotope": "189Os", "quadrupole_coupling_size_MHz": 272, "highest_NQR_line_MHz": 140}, "O1": {"Vzz_1e21_V_per_m2": 5.39, "asymmetry": 0.47, "isotope": "17O", "quadrupole_coupling_size_MHz": 3.34, "highest_NQR_line_MHz": 0.963}, "O2": {"Vzz_1e21_V_per_m2": 6.67, "asymmetry": 0.44, "isotope": "17O", "quadrupole_coupling_size_MHz": 4.13, "highest_NQR_line_MHz": 1.2}}}, "structure": {"cell": {"a": 9.876, "b": 5.303, "c": 5.262, "beta": 120.02}, "sites": [["Yb", "4i", 0.2458, 0, 0.7141], ["Cu", "2a", 0, 0, 0], ["Os", "2d", 0, 0.5, 0.5], ["O", "4i", 0.2885, 0, 0.1644], ["O", "8j", 0.0755, 0.2485, 0.324]], "relaxed_in": "r²SCAN+U (U = 3 eV on Cu)", "starting_structure": "a calculated one from the Alexandria database"}, "ground_state": {"method": "r²SCAN+U", "program": "dft", "energy_above_hull_meV_per_atom": 84, "magnetic_order": "antiferromagnetic"}, "notes_on_the_results": {"notes": ["In 10²¹ V/m², Vzz comes out as −14.8 (asymmetry 0.25) at Yb. That isn't given as a value, since the f shell may be partly filled, and this calculation can't be relied on for which of its orbitals are filled.", "At Cu, O1 and O2, a coarser mesh of k-points may change the gradient by up to a quarter, or by 0.04 × 10²¹ V/m² where it is small.", "The remaining notes are on the crystal's structure and ground state.", "The electrons with a U may settle in several states, and this is the lowest that a search found in this cell.", "The crystal comes out as a metal with its U, which suits insulators: a U favours moments, and an order of charges or orbitals that would open a gap can be missed."]}, "run_times": {"this_property": ["r²SCAN+U single point with electric field gradients (20 atoms, 768 k-points, spin-polarised): 1.8 min on 16 vCPUs (Intel Xeon).", "r²SCAN+U single point with electric field gradients on a coarser k-mesh as a check (20 atoms, 360 k-points, spin-polarised): 2.4 min on 16 vCPUs (Intel Xeon).", "Together these used 66 vCPU-minutes."]}}